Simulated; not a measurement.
{"material": "amorphous SiO₂/largely crystalline HfO₂ with an oxide layer of 50% Ca and 50% Nb, at 3.6×10¹⁴ cations/cm²", "family": "thinner and thicker dipole layers between amorphous silica and largely crystalline hafnia", "design": {"dopant": "Ca", "codopant": "Nb", "share": 50, "cations": 4}, "added_cations_1e14_per_cm2": {"Ca": 1.81, "Nb": 1.81}, "method": "Learned potentials made this structure. NEP89 quenched the two films, and PET-MAD relaxed them, and then, with every mass set to 25 u, melted the middle of the stack at 5000 K, held it at 3200 K for 4.5 ps, cooled it to 1400 K in 9 ps and then to 100 K, and relaxed it. r²SCAN at 500 eV (PAW, Γ point, dipole correction) then relaxed it for up to 12 steps, towards 0.12 eV/Å. Atoms tagged 0 stayed where the potentials put them, and those tagged 2 moved as one body. The undoped stacks' and crystalline oxides' values were calculated beforehand in the DFT code, with the same PAW files. A threshold shift is the vacuum step of a blank, which is the same stack with a layer of HfO₂, less this stack's. The blank's layer has as many cations as this one. What HSE06 adds to the blank is taken from a blank with eight. No cell was tested for whether bonds still join the silica to the hafnia.", "check_against_measurements": "At this dose the method failed its check. With La, Al and Y, mean shifts from the blank were 0.165 V off, where predicting no shift gives 0.166, though the three came out in the measured order. From the stack with no layer, which wasn't the check's zero, they were 0.05 V off. The measured values were interpolated or scaled from other doses, and the other elements and quantities are unchecked at this one. No measured shift was compared for Ca. No measured shift was compared for Nb.", "limits": "There is no silicon channel, gate metal or fixed charge, and the layer was put at the interface by hand. The potentials have no explicit long-range electrostatics. PET-MAD's energies favour large dipoles more than r²SCAN's do, so it probably exaggerates differences between layers. The slab's free faces can set its gap. The melt's height is fixed by an assumed volume for each oxide, which the added thickness mostly repeats.", "note": "This is one small glass. Its step scatters from glass to glass by 0.6 to 1.2 V, depending on the layer, so only the mean of many is a prediction. A state's shares are as the DFT code divides it among the atoms, and another division would give other shares.", "zero_of_the_shifts": "The blank only adds HfO₂ to HfO₂, which should shift nothing, yet its vacuum step lies 0.21 ± 0.05 V from that of the stack with no layer, for an unknown cause. So the zero of these shifts is unsure by about that much, and those from the blank were mostly more negative than the measured ones.", "threshold_shift_of_all_cells_V": {"mean": -0.224, "standard_error": 0.067, "cells": 128, "mean_from_the_stack_with_no_layer": -0.011}, "r2SCAN": {"vacuum_step_hafnia_less_silica_eV": -0.096, "slab_gap_eV": 2.729, "highest_filled_state_shares": {"Si": 0.0, "O": 0.96, "Hf": 0.04, "Nb": 0.0, "Ca": 0.0}, "lowest_empty_state_shares": {"Si": 0.0, "O": 0.35, "Hf": 0.05, "Nb": 0.59, "Ca": 0.0}, "threshold_shift_V": -1.56, "largest_force_left_eV_per_angstrom": 0.555, "dopants": {"Ca": {"effective_coordination_number": 4.16, "oxygen_bond_angstrom": 2.308, "share_of_its_oxygens_on_Si": 0.5, "share_of_its_oxygens_on_Hf": 0.5}, "Nb": {"effective_coordination_number": 4.33, "oxygen_bond_angstrom": 1.907, "share_of_its_oxygens_on_Si": 0.0, "share_of_its_oxygens_on_Hf": 0.88}}, "Si_O_Si_bridges": 45, "oxygens_on_one_Si": 6, "O_O_bonds": 0}, "structure_from_the_learned_potentials": {"cell_angstrom": [10.5, 10.5, 28.0], "elements": "Si O O Si O O Si O O O O O O O O O O O Si Si O Si O O O O Si Si O O Si O O Si Si O Si O Si Si O O O O Si Si O O O O O O O Si Si O O O Si Si Si O O Si O O O Si O O O Si O O O O Hf O O O O Hf O O O O Hf O O O O O O Hf O Hf O O Hf O O O O Hf Hf Hf Hf Hf O Hf Hf Hf Hf O Hf Hf Hf O Hf O O O O Hf O Hf O O O O O O O O O O Hf O O Hf O Hf O O O Nb O O O O O Ca O Nb Ca", "tags": "00100110100011011001000010011011101100100111100001101101110010010111010111121121111211222212122221221222112121112122112211122111221212221122211211111111111", "positions_angstrom": [[9.808, 4.388, 6.226], [6.827, 3.411, 8.02], [9.525, 6.177, 12.315], [0.954, 9.727, 6.674], [6.502, 7.398, 5.678], [4.958, 6.855, 10.072], [3.033, 4.516, 9.4], [2.878, 5.903, 8.582], [8.623, 7.404, 10.036], [0.759, 0.532, 5.688], [5.803, 4.938, 6.23], [9.678, 7.114, 7.682], [5.185, 6.059, 12.625], [4.274, 1.054, 11.77], [9.866, 4.404, 7.841], [2.938, 8.294, 9.485], [9.682, 1.371, 12.104], [4.779, 7.23, 7.515], [6.358, 0.833, 6.662], [8.625, 0.288, 11.386], [8.28, 4.0, 5.832], [10.03, 7.358, 6.118], [0.396, 3.266, 5.734], [7.738, 0.859, 7.56], [6.125, 4.628, 10.421], [0.888, 8.255, 5.992], [6.811, 3.658, 6.424], [9.922, 6.83, 10.87], [2.158, 9.953, 11.428], [4.859, 0.7, 7.378], [0.1, 4.23, 9.251], [2.876, 7.506, 12.061], [5.98, 2.863, 12.652], [3.263, 0.778, 7.812], [5.832, 3.485, 9.296], [3.514, 4.839, 10.933], [3.914, 7.117, 8.858], [10.159, 9.804, 7.696], [5.803, 1.65, 11.606], [6.037, 6.415, 6.873], [4.265, 3.652, 8.839], [0.179, 3.774, 12.67], [5.992, 2.075, 10.064], [1.65, 3.75, 9.182], [4.989, 5.591, 11.105], [0.844, 1.93, 6.539], [7.196, 6.24, 8.032], [6.655, 10.052, 5.681], [10.175, 5.834, 5.552], [1.689, 1.957, 11.48], [0.082, 5.637, 10.014], [2.39, 1.992, 7.102], [0.583, 7.974, 10.931], [2.837, 0.887, 10.998], [7.415, 8.677, 6.075], [8.964, 9.472, 12.2], [9.967, 3.099, 10.23], [3.126, 0.933, 9.419], [9.21, 0.554, 8.208], [8.287, 7.394, 8.45], [0.165, 2.571, 11.597], [6.299, 2.237, 5.817], [8.869, 8.301, 5.431], [2.158, 8.379, 10.92], [10.222, 1.77, 7.738], [8.2, 4.118, 13.485], [7.031, 0.566, 11.826], [6.878, 3.254, 13.975], [7.6, 8.695, 7.717], [8.931, 0.366, 9.797], [2.43, 9.941, 7.342], [9.629, 4.862, 13.313], [4.995, 0.349, 16.503], [10.277, 5.334, 14.742], [4.282, 8.443, 16.91], [6.28, 8.971, 22.558], [8.246, 1.526, 16.334], [7.914, 5.205, 16.988], [2.782, 8.973, 22.56], [2.938, 0.766, 18.489], [9.824, 5.462, 18.866], [9.496, 9.12, 16.595], [6.277, 5.321, 18.925], [4.526, 6.568, 20.556], [8.056, 10.403, 17.501], [6.671, 2.398, 17.568], [4.525, 2.57, 22.132], [9.778, 6.532, 22.517], [1.028, 9.292, 20.747], [2.778, 3.718, 22.569], [9.281, 0.162, 15.181], [6.276, 1.277, 22.503], [6.085, 4.1, 15.075], [2.779, 10.408, 21.026], [1.021, 1.322, 20.547], [6.28, 10.408, 21.03], [4.524, 1.317, 20.546], [2.682, 7.92, 18.889], [9.78, 10.412, 21.033], [9.78, 8.975, 22.564], [9.459, 2.984, 16.447], [4.529, 9.29, 20.741], [8.029, 1.321, 20.55], [4.53, 7.824, 22.136], [4.9, 1.522, 18.342], [6.326, 9.372, 17.304], [1.026, 2.57, 22.137], [2.94, 4.711, 16.92], [6.273, 3.719, 22.56], [0.805, 7.303, 18.545], [6.1, 4.309, 17.089], [9.891, 4.833, 16.82], [8.031, 7.824, 22.137], [9.591, 6.963, 16.77], [6.277, 5.158, 21.036], [2.777, 5.159, 21.042], [4.36, 6.95, 18.559], [1.241, 5.868, 17.023], [1.029, 7.826, 22.142], [9.776, 1.279, 22.507], [4.65, 5.807, 16.838], [10.079, 8.327, 14.608], [0.054, 0.475, 17.57], [9.778, 5.162, 21.043], [8.032, 6.57, 20.555], [3.842, 7.113, 13.702], [9.53, 8.312, 18.749], [5.976, 10.49, 18.958], [8.029, 4.044, 20.75], [8.033, 9.293, 20.744], [3.019, 5.3, 18.823], [2.779, 6.531, 22.513], [7.514, 8.515, 15.954], [2.774, 1.277, 22.498], [1.028, 4.045, 20.755], [6.282, 6.528, 22.507], [8.092, 6.695, 18.456], [2.318, 0.556, 15.665], [4.524, 4.041, 20.744], [8.027, 2.572, 22.137], [9.776, 3.721, 22.569], [0.947, 7.149, 15.338], [4.237, 3.211, 17.371], [1.024, 6.573, 20.559], [2.376, 8.52, 14.548], [1.604, 1.308, 17.282], [1.494, 3.188, 17.068], [2.742, 5.941, 14.884], [4.867, 8.902, 14.286], [1.069, 8.541, 16.851], [7.264, 1.802, 14.614], [0.307, 10.062, 13.508], [6.337, 7.811, 18.514], [3.678, 9.588, 15.619], [7.532, 9.493, 13.932]]}, "structure_after_r2SCAN": {"cell_angstrom": [10.5, 10.5, 28.0], "elements": "Si O O Si O O Si O O O O O O O O O O O Si Si O Si O O O O Si Si O O Si O O Si Si O Si O Si Si O O O O Si Si O O O O O O O Si Si O O O Si Si Si O O Si O O O Si O O O Si O O O O Hf O O O O Hf O O O O Hf O O O O O O Hf O Hf O O Hf O O O O Hf Hf Hf Hf Hf O Hf Hf Hf Hf O Hf Hf Hf O Hf O O O O Hf O Hf O O O O O O O O O O Hf O O Hf O Hf O O O Nb O O O O O Ca O Nb Ca", "tags": "00100110100011011001000010011011101100100111100001101101110010010111010111121121111211222212122221221222112121112122112211122111221212221122211211111111111", "positions_angstrom": [[9.808, 4.388, 6.226], [6.827, 3.411, 8.02], [9.563, 6.256, 12.294], [0.954, 9.727, 6.674], [6.502, 7.398, 5.678], [4.991, 6.853, 10.03], [3.048, 4.523, 9.419], [2.878, 5.903, 8.582], [8.615, 7.391, 10.033], [0.759, 0.532, 5.688], [5.803, 4.938, 6.23], [9.678, 7.114, 7.682], [5.362, 6.15, 12.544], [4.271, 1.055, 11.768], [9.866, 4.404, 7.841], [2.971, 8.325, 9.431], [9.679, 1.291, 12.069], [4.779, 7.23, 7.515], [6.358, 0.833, 6.662], [8.583, 0.201, 11.395], [8.28, 4.0, 5.832], [10.03, 7.358, 6.118], [0.396, 3.266, 5.734], [7.738, 0.859, 7.56], [6.168, 4.626, 10.382], [0.888, 8.255, 5.992], [6.811, 3.658, 6.424], [9.962, 6.852, 10.799], [2.211, 9.905, 11.419], [4.859, 0.7, 7.378], [0.1, 4.19, 9.245], [2.89, 7.382, 11.921], [6.012, 2.88, 12.539], [3.263, 0.778, 7.812], [5.83, 3.471, 9.289], [3.574, 4.846, 10.939], [3.914, 7.117, 8.858], [10.159, 9.804, 7.696], [5.81, 1.617, 11.563], [6.037, 6.415, 6.873], [4.265, 3.652, 8.839], [0.203, 3.742, 12.547], [5.939, 2.044, 10.01], [1.662, 3.751, 9.215], [5.052, 5.603, 11.073], [0.844, 1.93, 6.539], [7.196, 6.24, 8.032], [6.655, 10.052, 5.681], [10.175, 5.834, 5.552], [1.671, 1.889, 11.444], [0.05, 5.586, 10.027], [2.39, 1.992, 7.102], [0.615, 7.982, 10.8], [2.856, 0.851, 10.99], [7.415, 8.677, 6.075], [8.943, 9.358, 12.156], [9.953, 3.032, 10.175], [3.132, 0.918, 9.413], [9.21, 0.554, 8.208], [8.287, 7.394, 8.45], [0.145, 2.483, 11.535], [6.299, 2.237, 5.817], [8.869, 8.301, 5.431], [2.201, 8.355, 10.867], [10.222, 1.77, 7.738], [8.21, 4.249, 13.269], [7.017, 0.54, 11.723], [6.955, 3.309, 13.806], [7.6, 8.695, 7.717], [8.935, 0.311, 9.792], [2.43, 9.941, 7.342], [9.697, 4.833, 13.198], [5.021, 0.279, 16.284], [10.337, 5.3, 14.606], [4.33, 8.409, 16.876], [6.436, 8.884, 22.337], [8.389, 1.491, 16.092], [8.081, 5.214, 16.752], [2.938, 8.886, 22.339], [3.063, 0.7, 18.309], [9.953, 5.412, 18.676], [9.642, 9.134, 16.49], [6.44, 5.268, 18.71], [4.683, 6.481, 20.335], [8.122, 10.342, 17.21], [6.804, 2.347, 17.339], [4.681, 2.483, 21.911], [9.934, 6.445, 22.296], [1.185, 9.205, 20.526], [2.934, 3.631, 22.348], [9.74, 0.251, 15.199], [6.432, 1.19, 22.282], [6.156, 4.161, 14.886], [2.935, 10.32, 20.806], [1.177, 1.235, 20.326], [6.437, 10.321, 20.809], [4.68, 1.23, 20.325], [2.82, 7.835, 18.762], [9.936, 10.325, 20.812], [9.936, 8.888, 22.344], [9.6, 2.921, 16.396], [4.686, 9.203, 20.52], [8.185, 1.234, 20.33], [4.686, 7.737, 21.916], [5.042, 1.432, 18.128], [6.408, 9.289, 16.998], [1.182, 2.483, 21.916], [3.088, 4.622, 16.782], [6.429, 3.632, 22.339], [0.969, 7.266, 18.377], [6.259, 4.269, 16.917], [10.078, 4.755, 16.723], [8.187, 7.737, 21.916], [9.868, 6.947, 16.615], [6.433, 5.071, 20.815], [2.933, 5.072, 20.821], [4.507, 6.903, 18.377], [1.416, 5.832, 16.865], [1.185, 7.739, 21.921], [9.933, 1.192, 22.286], [4.777, 5.767, 16.648], [10.125, 8.232, 14.401], [0.17, 0.37, 17.733], [9.935, 5.075, 20.822], [8.188, 6.483, 20.334], [3.886, 7.153, 13.606], [9.681, 8.287, 18.558], [6.106, 10.377, 18.687], [8.185, 3.957, 20.529], [8.189, 9.206, 20.523], [3.17, 5.223, 18.645], [2.935, 6.444, 22.292], [7.749, 8.287, 15.869], [2.931, 1.19, 22.277], [1.184, 3.958, 20.534], [6.438, 6.441, 22.286], [8.224, 6.691, 18.237], [2.294, 0.543, 15.613], [4.68, 3.954, 20.524], [8.183, 2.485, 21.916], [9.932, 3.634, 22.348], [1.046, 7.103, 15.197], [4.389, 3.149, 17.187], [1.181, 6.486, 20.338], [2.394, 8.531, 14.31], [1.627, 1.286, 17.253], [1.556, 3.181, 17.035], [2.801, 5.927, 14.71], [4.873, 8.781, 14.359], [1.308, 8.552, 16.638], [7.5, 1.932, 14.401], [0.387, 10.062, 13.432], [6.472, 7.772, 18.29], [3.584, 9.522, 15.629], [8.162, 7.819, 13.634]]}, "run_times": ["melt and quench of 2 cells with the learned potential PET-MAD, 64 runs (155 atoms): 2,238 to 5,243 s each on 4 vCPUs (AMD EPYC, Intel Xeon).", "r²SCAN relaxation, 128 runs (155 atoms): 98 to 640 s each on 16 vCPUs (AMD EPYC, Intel Xeon).", "HSE06 single point, 4 runs (155 atoms): 400 to 647 s each on 16 vCPUs (AMD EPYC)."]}